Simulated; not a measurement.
{"formula": "Ga8BiAs7", "space_group": "F-43m", "property": "piezoelectric response", "method": {"name": "r²SCAN, from the Berry phases and stresses of strained cells, the Born charges and the vibrations at Γ, at 0 K", "program": "dft", "known_error": "In our tests of r²SCAN on three crystals like wurtzite, d₃₃ was 2 to 20% from the measured one, and a soft crystal's coefficients, or those whose electrons' and atoms' parts largely cancel, can be much further off."}, "notes": ["The coefficients are the independent ones of one domain, in Voigt's notation, with x along a and y in the plane of a and b. e is for a held strain, and d for a free crystal.", "The values leave out spin–orbit coupling.", "The remaining notes are on the crystal's structure and ground state.", "Without spin–orbit coupling, the gap in r²SCAN of a compound of Pb, Bi or Po can be far wider than the real one, as it is in PbTe and Bi₂Te₃.", "With spin–orbit coupling a gap in r²SCAN is usually too narrow, so it needn't be nearer the real one than the gap without."], "caution": "Some of these results are doubtful; see the notes after them.", "values": {"largest_longitudinal_e_C_per_m2": null, "largest_longitudinal_d_pC_per_N": null, "largest_shear_d_pC_per_N": null, "size_of_hydrostatic_d_pC_per_N": null, "largest_longitudinal_g_mV_m_per_N": null, "largest_thickness_coupling_k2_percent": null, "largest_shear_thickness_coupling_k2_percent": null, "largest_clamped_film_e31f_C_per_m2": null, "largest_harvesting_figure_GPa": null, "e_C_per_m2": null, "d_pC_per_N": null}, "structure": {"cell": {"a": 11.507}, "sites": [["Ga", "16e", 0.1312, 0.1312, 0.1312], ["Ga", "16e", 0.6246, 0.6246, 0.6246], ["Bi", "4a", 0, 0, 0], ["As", "4b", 0.5, 0.5, 0.5], ["As", "24g", 0.0001, 0.25, 0.25]], "relaxed_in": "r²SCAN", "starting_structure": "an ordered model of a disordered alloy, made by putting other elements into a structure from the Materials Project or the Crystallography Open Database and relaxing it with the learned potential PET-OMat"}, "ground_state": {"method": "r²SCAN", "program": "dft", "energy_above_hull_meV_per_atom": 37, "magnetic_order": "none"}, "notes_on_the_results": {"notes": ["The numbers that follow are only as calculated, and are too unsure to count as results. In r²SCAN the least direct gap is only 0.22 eV, which is too small for us to rely on the response to a field.", "Piezoelectric stress coefficient: e₁₄ = 0.34 C/m². Strain coefficient, for a free crystal, as calculated but too unsure to count: d₁₄ = 6.1 pC/N.", "Elastic constants, with the atoms free and no field: C₁₁ = 108, C₁₂ = 46.5 and C₄₄ = 54.5 GPa.", "The longitudinal e is largest in size along [111], at +0.39 C/m². Of that, +0.97 comes from the electrons with the atoms held, and −0.58 from the atoms' shifts, to which the vibration at 257 cm⁻¹ (52% Ga and 48% As, by kinetic energy) gives −0.56.", "A plate's most nearly longitudinal thickness vibration has a coupling k² of up to 0.7%, with the plate's normal along [111]. Along it, the static permittivity with the cell held is 16.1, and the stiffness against stretching is 140 GPa. A shear thickness vibration's k² is up to 1.4%, with the normal along [110]. Its motion is along (x, y, z) = (0.00, 0.00, 1.00), with an e of 0.34 C/m² in size and a stiffness at zero field of 54.5 GPa. The static permittivity along that normal is 16.1.", "In a film that its substrate holds in the plane, the transverse coefficient e₃₁,f, which is the charge on its faces for a stretch in the plane, is up to 0.34 C/m² in size, with the film's normal along [001]. With that normal, e₃₁,f is −0.34 C/m² for a stretch along (x, y, z) = (0.71, −0.71, 0.00), against +0.34 for one across that. Of the −0.34, −0.84 comes from the electrons with the atoms held, and +0.50 from the atoms' shifts, to which the vibration at 257 cm⁻¹ (52% Ga and 48% As, by kinetic energy) gives +0.49. The harvesting figure e₃₁,f²/ε is up to 0.8 GPa, with the normal along [001], where the film's relative permittivity is 16.1.", "In size, the largest longitudinal d is 3.5 pC/N, along [111]. The largest voltage coefficient g of a plate with electrodes on its faces, which is d over the free crystal's permittivity, both along its normal, is 24.6 mV m/N, along [111]. The largest shear coefficient of any cut is 6.1 pC/N in size, with the field along [001], and the shear in the plane normal to the field. The crystal isn't polar, so an equal pressure on all sides gives no polarisation."]}, "run_times": {"this_property": ["r²SCAN DFPT Γ-point phonons, permittivity and Born charges with their ground state (16 atoms, 5×5×5 k-mesh, 7×7×7 k-mesh for the density and further k-points of its own for the field's response): 3.0 min on 16 vCPUs (AMD EPYC).", "r²SCAN single point with Berry-phase polarisation, 3 runs (16 atoms, 6×6×6 k-mesh): 63 s to 2.1 min each on 16 vCPUs (AMD EPYC), summing to 4.7 min.", "Together these used 2.0 vCPU-hours."]}}